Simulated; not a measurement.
{"formula": "Cs3Ag2CdF9", "space_group": "P-3m1", "property": "effective masses", "method": {"name": "r²SCAN without spin–orbit coupling or phonons, as the bare bands' conductivity masses, averaged over each edge's carriers at 300 K", "program": "The DFT code and BoltzTraP2 26.3.1", "known_error": "We have no test on magnets, whose masses depend strongly on the functional."}, "notes": ["A carrier's mass is the harmonic mean over directions.", "The distance to the next band is the least at one k-point, among the states within 0.1 eV of the edge.", "The masses are averaged over magnetic domains.", "The moments are held in their order, which a real crystal may have lost at 300 K. Another order, even of nearly the same energy, can halve or double a heavy mass.", "The remaining notes are on the crystal's structure and ground state.", "r²SCAN can choose the wrong magnetic order, or give one to a crystal that really has none."], "caution": "Some of these results are doubtful; see the notes after them.", "structure": {"cell": {"a": 6.287, "c": 7.701}, "sites": [["Cs", "1a", 0, 0, 0], ["Cs", "2d", "1/3", "2/3", 0.3346], ["Ag", "2d", "1/3", "2/3", 0.8371], ["Cd", "1b", 0, 0, 0.5], ["F", "3e", 0.5, 0, 0], ["F", "6i", 0.1661, 0.8339, 0.6681]], "relaxed_in": "r²SCAN", "starting_structure": "a calculated one from the Alexandria database"}, "values": {"electron_mass_mₑ": 1.1, "electron_masses_by_direction_mₑ": {"in the ab plane": 1.1, "along c": 1.3}, "electron_density_of_states_mass_mₑ": 2.4, "effective_density_of_conduction_states_at_300_K_per_cm3": 9.5e+19, "distance_to_the_next_conduction_band_of_its_spin_eV": 0.0, "hole_mass_mₑ": 0.99, "hole_masses_by_direction_mₑ": {"in the ab plane": 0.95, "along c": 1.1}, "hole_density_of_states_mass_mₑ": 1.6, "effective_density_of_valence_states_at_300_K_per_cm3": 5.3e+19, "distance_to_the_next_valence_band_of_its_spin_eV": 0.08}, "ground_state": {"method": "r²SCAN", "program": "dft", "energy_above_hull_meV_per_atom": 23, "magnetic_order": "antiferromagnetic"}, "notes_on_the_results": {"notes": ["HSE06 puts a band edge in another valley, so the masses may differ from these.", "The gap of these bands, 0.13 eV, is well under HSE06's, 0.41, so their edges may be other states than the real ones, or have other shapes.", "The magnetic cell is twice as large as the crystal's primitive cell. That folds the bands, so the next band can be the same one, brought from another wavevector.", "The remaining notes are on the crystal's structure and ground state.", "In its magnetic order, a distortion strains the crystal by up to 1.0% and shifts atoms by up to 0.03 Å, which is averaged out in the structure that is given.", "Without a U, the gap in r²SCAN of a compound with moments on an open d shell can be several times too narrow."]}, "run_times": {"this_property": ["r²SCAN single point with band energies, 9 runs (30 atoms, 224 k-points, spin-polarised): from 88 s (bands at 35 k-points) to 4.9 min (bands at 216 k-points) on 16 vCPUs, summing to 32 min.", "BoltzTraP2, band interpolation and Boltzmann transport (30 atoms, 10 bands, 702 irreducible k-points): 13 s on 4 vCPUs (AMD EPYC).", "Together these used 8.6 vCPU-hours."]}}